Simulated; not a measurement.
{"formula": "Na4Ce3PmS8", "space_group": "R-3m", "property": "band gap", "method": {"name": "HSE06, without phonons or spin–orbit coupling", "program": "our DFT code", "known_error": "We have no test on such magnets, and in our tests on 44 magnetic insulators of 3d metals HSE06 missed the measured gap by 0.7 eV on average."}, "notes": ["Whether the gap is direct is left open, since the calculated cell is nearly 4 copies of a smaller one, whose bands it folds together.", "Real 4f levels can lie within the gap, and absorb light below it.", "The remaining notes are on the crystal's structure and ground state.", "Pm is calculated as trivalent, with its 4f electrons held in the core, so their moment and levels are left out. Its PAW file is pslibrary's, regenerated with an added f projector that was set by agreement with VASP.", "r²SCAN leaves the 4f electron of trivalent Ce at the Fermi level, which can make an insulator a metal. A partly filled 4f shell has several states in r²SCAN, and a calculation can end in one that is up to 0.1 eV per atom above the lowest.", "r²SCAN can choose the wrong magnetic order, or give one to a crystal that really has none."], "caution": "The crystal's structure or ground state is in some doubt; see the notes after the results.", "structure": {"cell": {"a": 8.3, "c": 19.868}, "sites": [["Na", "3a", 0, 0, 0], ["Na", "9e", 0.5, 0, 0], ["Ce", "9d", 0.5, 0, 0.5], ["Pm", "3b", 0, 0, 0.5], ["S", "6c", 0, 0, 0.2451], ["S", "18h", 0.1653, 0.8347, 0.5781]], "relaxed_in": "r²SCAN", "starting_structure": "a calculated one from the Alexandria database"}, "values": {"band_gap_eV": 2.85, "gap_type": null, "least_direct_gap_eV": null}, "ground_state": {"method": "r²SCAN", "program": "our DFT code", "energy_above_hull_meV_per_atom": 0, "band_gap_eV": 0.76, "magnetic_order_without_the_4f_moments_of_Pm": "ferromagnetic", "kind_of_order_is_decided_in_this_method": false}, "notes_on_the_results": {"notes": ["The remaining notes are on the crystal's structure and ground state.", "The magnetic order is undecided, since the lowest states are too close to rank with confidence.", "The gap depends on the order: in r²SCAN and on the same k-points, another state, with opposed spins and no net moment, has a gap that is 0.06 eV wider."]}, "run_times": {"this_property": ["Our DFT code, HSE06 single point with band energies (16 atoms, 3×3×3 k-mesh, bands at 3 k-points, spin-polarised): 8.1 min on 16 vCPUs (Intel Xeon)."]}}